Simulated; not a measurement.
{"formula": "NbMo3", "space_group": "P4/mmm", "property": "Bader charges", "method": {"name": "r²SCAN, with Bader's analysis of the density", "program": "our DFT code", "known_error": "In our tests on over 100 crystals, our DFT code's and VASP's mean charges of an element differed by 0.01 e in the median, and by about 0.3 e at most, in perchlorates, where our DFT code's match a calculation with all the electrons."}, "notes": ["Sites are numbered by element in the order of the structure's list, and are given only where an element's atoms differ by 0.05 e or more.", "A Bader charge is not an oxidation state: in a salt it's usually smaller, and in an alloy it also counts how the atoms share the space.", "Our own script averages the atoms' charges, and gives any maximum of the density on a bond between two like atoms of a non-metal or metalloid to those atoms.", "Electrons between the atoms, as in an electride, count as an atom's unless the density has a maximum there."], "structure": {"cell": {"a": 4.503, "c": 3.184}, "sites": [["Nb", "1a", 0, 0, 0], ["Mo", "1c", 0.5, 0.5, 0], ["Mo", "2e", 0, 0.5, 0.5]], "relaxed_in": "r²SCAN", "starting_structure": "a calculated one from the Alexandria database"}, "values": {"mean_charges_e": {"Nb": 0.66, "Mo": -0.22}, "charges_of_unlike_sites_e": {"Mo1": -0.1, "Mo2": -0.28}, "mean_basin_volumes_Å3": {"Nb": 14.3, "Mo": 16.7}}, "ground_state": {"method": "r²SCAN", "program": "our DFT code", "energy_above_hull_meV_per_atom": 1, "magnetic_order": "none"}, "run_times": {"this_property": ["Our DFT code, r²SCAN single point with Bader charges (4 atoms, 3,328 k-points): 24 s on 4 vCPUs (Intel Xeon)."]}}